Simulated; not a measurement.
{"series": "The ions of Mo(allyl)(CO)ₙ, in the gas", "what_changes": "the number of CO ligands, n", "about": "These values are gathered from the members' own records, and the series may have further members that aren't given here. A pair of members is compared in the methods that have both. The methods disagree on it if two put it in opposite orders, each by more than any stated margin, and it's otherwise too close to tell if one is within that margin. Signs are counted likewise. A percentage is null where the mean size is within the margin. Agreement between methods doesn't show that they're right.", "quantities": [{"quantity": "the vertical ionisation energy, in eV", "methods_and_checks": ["Single points in PySCF, in a triple-zeta basis with diffuse functions (quadruple zeta for CCSD(T)), on ωB97X-D3(BJ) structures, with a shared spin–orbit shift and, unless the value is vertical, zero-point energy. A member may never have been made. The check that follows covers only the members that are marked as within it. On 24 measured vertical ionisation energies of transition metals' compounds (d⁰ and d¹⁰ halides and oxides, metallocenes and two carbonyls), ωB97M-V is off by a mean of 0.22 eV (2.3%), which passes the limit of 5% that was set beforehand, as do its trends."], "members": [{"member": "Mo(allyl)", "ωB97M-V": 6.49, "PBE0-D3(BJ)": 6.53, "r²SCAN-D4": 6.59, "B2GP-PLYP-D3(BJ)": 6.62, "CCSD(T)": 6.6}, {"member": "Mo(allyl)(CO)", "note": "The quartet of Mo(allyl)(CO) lies too close to its doublet to be sure of its spin. In the reference determinant of B2GP-PLYP-D3(BJ), Mo(allyl)(CO) is a mixture of spins (⟨S²⟩ is 0.90, against 0.75 for a pure doublet), which makes B2GP-PLYP-D3(BJ) less sure.", "ωB97M-V": 6.69, "PBE0-D3(BJ)": 6.73, "r²SCAN-D4": 6.75, "B2GP-PLYP-D3(BJ)": 6.83, "CCSD(T)": 6.85}, {"member": "Mo(allyl)(CO)2", "note": "The quartet of Mo(allyl)(CO)2 lies too close to its doublet to be sure of its spin.", "ωB97M-V": 7.18, "PBE0-D3(BJ)": 7.27, "r²SCAN-D4": 7.31, "B2GP-PLYP-D3(BJ)": 7.4, "CCSD(T)": 7.33}], "agreement": {"margin": 0.05, "all methods": {"on_each_member's_sign": {"agree": 3, "disagree": 0}, "on_each_pair's_order": {"agree": 3, "disagree": 0}}, "PBE0-D3(BJ) against ωB97M-V": {"on_each_member's_sign": {"agree": 3, "disagree": 0}, "on_each_pair's_order": {"agree": 3, "disagree": 0}, "mean_difference": 0.0567, "mean_absolute_difference_as_percent_of_the_mean_size": 0.8, "mean_absolute_difference_in_changes_between_members_as_percent_of_their_mean_size": 7.2}, "r²SCAN-D4 against ωB97M-V": {"on_each_member's_sign": {"agree": 3, "disagree": 0}, "on_each_pair's_order": {"agree": 3, "disagree": 0}, "mean_difference": 0.0967, "mean_absolute_difference_as_percent_of_the_mean_size": 1.4, "mean_absolute_difference_in_changes_between_members_as_percent_of_their_mean_size": 10.1}, "B2GP-PLYP-D3(BJ) against ωB97M-V": {"on_each_member's_sign": {"agree": 3, "disagree": 0}, "on_each_pair's_order": {"agree": 3, "disagree": 0}, "mean_difference": 0.163, "mean_absolute_difference_as_percent_of_the_mean_size": 2.4, "mean_absolute_difference_in_changes_between_members_as_percent_of_their_mean_size": 13.0}, "CCSD(T) against ωB97M-V": {"on_each_member's_sign": {"agree": 3, "disagree": 0}, "on_each_pair's_order": {"agree": 3, "disagree": 0}, "mean_difference": 0.14, "mean_absolute_difference_as_percent_of_the_mean_size": 2.1, "mean_absolute_difference_in_changes_between_members_as_percent_of_their_mean_size": 7.2}}}, {"quantity": "the adiabatic ionisation energy, in eV", "methods_and_checks": ["Single points in PySCF, in a triple-zeta basis with diffuse functions (quadruple zeta for CCSD(T)), on ωB97X-D3(BJ) structures, with a shared spin–orbit shift and, unless the value is vertical, zero-point energy. A member may never have been made. Each ion has the lowest form that any start reached. Other isomers weren't searched for, and may lie lower. The check that follows covers only the members that are marked as within it. On 23 measured adiabatic ionisation energies of transition metals' compounds (small oxides, carbonyls, Cp compounds and three monofluorides), ωB97M-V is off by a mean of 0.22 eV (2.9%), which passes the limit of 5% that was set beforehand, as do its trends."], "members": [{"member": "Mo(allyl)", "ωB97M-V": 5.93, "PBE0-D3(BJ)": 6.02, "r²SCAN-D4": 6.09, "B2GP-PLYP-D3(BJ)": 6.08, "CCSD(T)": 6.07}, {"member": "Mo(allyl)(CO)", "note": "The methods disagree on the spin of Mo(allyl)(CO)⁺: the triplet is lower in r²SCAN-D4 and B2GP-PLYP-D3(BJ), by up to 0.05 eV. The relaxed Mo(allyl)(CO)⁺ is taken as the quintet in every method. CCSD(T) is unsure, since its triples move it by 0.62 eV for this value. Its own record has more doubts.", "ωB97M-V": 6.28, "PBE0-D3(BJ)": 6.51, "r²SCAN-D4": 6.66, "B2GP-PLYP-D3(BJ)": 6.66, "CCSD(T)": 6.56}, {"member": "Mo(allyl)(CO)2", "note": "The quartet of Mo(allyl)(CO)2 lies too close to its doublet to be sure of its spin.", "ωB97M-V": 6.6, "PBE0-D3(BJ)": 6.71, "r²SCAN-D4": 6.82, "B2GP-PLYP-D3(BJ)": 6.71, "CCSD(T)": 6.68}], "agreement": {"margin": 0.05, "all methods": {"on_each_member's_sign": {"agree": 3, "disagree": 0}, "on_each_pair's_order": {"agree": 2, "disagree": 0, "too_close_to_tell": 1}}, "PBE0-D3(BJ) against ωB97M-V": {"on_each_member's_sign": {"agree": 3, "disagree": 0}, "on_each_pair's_order": {"agree": 3, "disagree": 0}, "mean_difference": 0.143, "mean_absolute_difference_as_percent_of_the_mean_size": 2.3, "mean_absolute_difference_in_changes_between_members_as_percent_of_their_mean_size": 20.9}, "r²SCAN-D4 against ωB97M-V": {"on_each_member's_sign": {"agree": 3, "disagree": 0}, "on_each_pair's_order": {"agree": 3, "disagree": 0}, "mean_difference": 0.253, "mean_absolute_difference_as_percent_of_the_mean_size": 4.0, "mean_absolute_difference_in_changes_between_members_as_percent_of_their_mean_size": 32.8}, "B2GP-PLYP-D3(BJ) against ωB97M-V": {"on_each_member's_sign": {"agree": 3, "disagree": 0}, "on_each_pair's_order": {"agree": 2, "disagree": 0, "too_close_to_tell": 1}, "mean_difference": 0.213, "mean_absolute_difference_as_percent_of_the_mean_size": 3.4, "mean_absolute_difference_in_changes_between_members_as_percent_of_their_mean_size": 40.3}, "CCSD(T) against ωB97M-V": {"on_each_member's_sign": {"agree": 3, "disagree": 0}, "on_each_pair's_order": {"agree": 3, "disagree": 0}, "mean_difference": 0.167, "mean_absolute_difference_as_percent_of_the_mean_size": 2.7, "mean_absolute_difference_in_changes_between_members_as_percent_of_their_mean_size": 29.9}}}, {"quantity": "the adiabatic electron affinity, in eV", "methods_and_checks": ["Single points in PySCF, in a triple-zeta basis with diffuse functions (quadruple zeta for CCSD(T)), on ωB97X-D3(BJ) structures, with a shared spin–orbit shift and, unless the value is vertical, zero-point energy. A member may never have been made. Each ion has the lowest form that any start reached. Other isomers weren't searched for, and may lie lower. The check that follows covers only the members that are marked as within it. On 36 measured adiabatic electron affinities of transition metals' compounds (mostly oxides and carbonyls, with only two halides), ωB97M-V is off by a mean of 0.20 eV (9.8%), which passes the limit of 12% that was set beforehand, as do its trends."], "members": [{"member": "Mo(allyl)", "note": "The triplet of Mo(allyl)⁻ lies too close to its quintet to be sure of its spin.", "ωB97M-V": 0.56, "PBE0-D3(BJ)": 0.66, "r²SCAN-D4": 0.67, "B2GP-PLYP-D3(BJ)": 0.56, "CCSD(T)": 0.71}, {"member": "Mo(allyl)(CO)", "note": "The methods disagree on the spin of Mo(allyl)(CO)⁻: the quintet is lower in ωB97M-V, by up to 0.03 eV. The relaxed Mo(allyl)(CO)⁻ is taken as the triplet in every method. The quartet of Mo(allyl)(CO) lies too close to its doublet to be sure of its spin. Its own record has more doubts.", "ωB97M-V": 0.81, "PBE0-D3(BJ)": 0.93, "r²SCAN-D4": 1.0, "B2GP-PLYP-D3(BJ)": 0.91, "CCSD(T)": 1.02}, {"member": "Mo(allyl)(CO)2", "note": "The quartet of Mo(allyl)(CO)2 lies too close to its doublet to be sure of its spin.", "ωB97M-V": 1.66, "PBE0-D3(BJ)": 1.79, "r²SCAN-D4": 1.86, "B2GP-PLYP-D3(BJ)": 2.05, "CCSD(T)": 1.96}], "agreement": {"margin": 0.05, "all methods": {"on_each_member's_sign": {"agree": 3, "disagree": 0}, "on_each_pair's_order": {"agree": 3, "disagree": 0}}, "PBE0-D3(BJ) against ωB97M-V": {"on_each_member's_sign": {"agree": 3, "disagree": 0}, "on_each_pair's_order": {"agree": 3, "disagree": 0}, "mean_difference": 0.117, "mean_absolute_difference_as_percent_of_the_mean_size": 11.6, "mean_absolute_difference_in_changes_between_members_as_percent_of_their_mean_size": 2.7}, "r²SCAN-D4 against ωB97M-V": {"on_each_member's_sign": {"agree": 3, "disagree": 0}, "on_each_pair's_order": {"agree": 3, "disagree": 0}, "mean_difference": 0.167, "mean_absolute_difference_as_percent_of_the_mean_size": 16.5, "mean_absolute_difference_in_changes_between_members_as_percent_of_their_mean_size": 8.2}, "B2GP-PLYP-D3(BJ) against ωB97M-V": {"on_each_member's_sign": {"agree": 3, "disagree": 0}, "on_each_pair's_order": {"agree": 3, "disagree": 0}, "mean_difference": 0.163, "mean_absolute_difference_as_percent_of_the_mean_size": 16.2, "mean_absolute_difference_in_changes_between_members_as_percent_of_their_mean_size": 35.5}, "CCSD(T) against ωB97M-V": {"on_each_member's_sign": {"agree": 3, "disagree": 0}, "on_each_pair's_order": {"agree": 3, "disagree": 0}, "mean_difference": 0.22, "mean_absolute_difference_as_percent_of_the_mean_size": 21.8, "mean_absolute_difference_in_changes_between_members_as_percent_of_their_mean_size": 13.6}}}, {"quantity": "the peak of the total cross section for ionisation by electrons, in Å²", "methods_and_checks": ["The binary-encounter-Bethe (BEB) model, on PySCF's Hartree–Fock orbitals with its threshold moved to DFT's ionisation energy, or on G₀W₀'s levels from ωB97X-D3(BJ). Both have core potentials beyond Ne. On 1 measured peak cross section of a transition metal's compound, BEB on Hartree–Fock's levels is off by 0.30 Å² (2.0%), but that is too few to judge."], "members": [{"member": "Mo(allyl)", "BEB on Hartree–Fock's levels": 14.6, "BEB on G₀W₀'s levels": 17.3}, {"member": "Mo(allyl)(CO)", "note": "The quartet of Mo(allyl)(CO) lies too close to its doublet to be sure of its spin. In the reference determinant of B2GP-PLYP-D3(BJ), Mo(allyl)(CO) is a mixture of spins (⟨S²⟩ is 0.90, against 0.75 for a pure doublet), which makes B2GP-PLYP-D3(BJ) less sure.", "BEB on Hartree–Fock's levels": 16.4, "BEB on G₀W₀'s levels": 19.6}, {"member": "Mo(allyl)(CO)2", "note": "The quartet of Mo(allyl)(CO)2 lies too close to its doublet to be sure of its spin.", "BEB on Hartree–Fock's levels": 18.2, "BEB on G₀W₀'s levels": 21.5}], "agreement": {"BEB on G₀W₀'s levels against BEB on Hartree–Fock's levels": {"on_each_member's_sign": {"agree": 3, "disagree": 0}, "on_each_pair's_order": {"agree": 3, "disagree": 0}, "mean_difference": 3.07, "mean_absolute_difference_as_percent_of_the_mean_size": 18.7, "mean_absolute_difference_in_changes_between_members_as_percent_of_their_mean_size": 16.7}}}, {"quantity": "the mean static electronic polarisability, in Å³", "methods_and_checks": ["ωB97M-V without its VV10 term, in PySCF, with all electrons in x2c-TZVPPall and diffuse functions. The polarisability is the electronic part alone, from the dipole in small static fields. The check that follows covers only the members that are marked as within it. On 16 measured polarisabilities (of hydrides, halides, three metallocenes and OsO4), ωB97M-V is off by a mean of 0.31 Å³ (3.6%), which passes the limit of 6% that was set beforehand, as do its trends."], "members": [{"member": "Mo(allyl)", "ωB97M-V": 13.3}, {"member": "Mo(allyl)(CO)", "note": "The quartet of Mo(allyl)(CO) lies too close to its doublet to be sure of its spin. In the reference determinant of B2GP-PLYP-D3(BJ), Mo(allyl)(CO) is a mixture of spins (⟨S²⟩ is 0.90, against 0.75 for a pure doublet), which makes B2GP-PLYP-D3(BJ) less sure.", "ωB97M-V": 13.9}, {"member": "Mo(allyl)(CO)2", "note": "The quartet of Mo(allyl)(CO)2 lies too close to its doublet to be sure of its spin.", "ωB97M-V": 16.8}]}]}